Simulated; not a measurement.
{"material": "amorphous Sn₆₅In₂₅Ga₁₀ oxide", "nominal_atomic_percent": {"Ga": 3.54, "In": 8.85, "O": 64.6, "Sn": 23.01}, "how_its_cells_were_made": "The learned potential PET-MAD-S 1.6 cooled 6 melts of about 100 atoms (starting temperature 3600 to 3900 K) at 78 to 85 K/ps, with its pressure corrected to DFT's, to 45% of their starting temperature, and then to 300 K in a few ps. VASP, in r²SCAN+rVV10 without spin, then relaxed each glass's atoms and volume at 0 K. Springs kept the hot anions from pairing. So fast a quench leaves more disorder than a real glass has, and the composition may really crystallise or unmix.", "cells": 6, "density": {"method": "The volume that VASP's r²SCAN+rVV10 gave after the learned potential's quench.", "known_error": "It was 4% from the measured density (root mean square) in 45 oxide glasses and dense films.", "g_per_cm3": 6.6}, "thermal_conductivity": {"method": "Calculated by the harmonic theory of Allen and Feldman, in r²SCAN+rVV10 without spin, by our plane-wave PAW DFT code. That relaxed each cell's atoms again at its volume, to 0.003 eV/Å, and found its force constants by perturbation theory, at 500 eV and Γ. They were interpolated to 4×4×4 wavevectors, with the long-ranged forces of the Born charges. A mode's diffusivity sums its couplings to the others by the heat flux, and we gave that sum's delta function a Gaussian's standard deviation of 1 to 1.1 meV, which is four spacings of the lower half of the modes. The modes have Bose–Einstein statistics, and the structure is frozen at every temperature. Anharmonicity, the long free paths of sound waves, any electrons' heat and a film's interfaces are left out.", "known_error": "It usually reads low, and it failed its check on films. For about 55 bulk oxide glasses at room temperature, it gave a median 0.8 of the measured value, and 0.65 to 1.1 for eight in ten. About a quarter of those were measured as diffusivities, which we multiplied by our own heat capacities. For 19 oxide and nitride films the median was 0.8 too, but that range was 0.5 to 1.6, and it predicted the changes between one laboratory's films no better than assuming none. In–Zn and In–Ga–Zn oxides read 0.45 to 0.75, and no oxide of Hf or Zr could be checked. Other temperatures are nearly unchecked, and the cold values can be much lower still, as Si₃N₄'s was at 100 K.", "numerical_tests": "In tests on three to fourteen oxide cells each, other k-points, a higher cutoff or HSE06 moved the value at 300 K by under 2%. Twice the atoms moved Al₂O₃'s by 2%, and SiO₂'s by −1 ± 8%. VASP's force constants, with our own sum, agreed within 3% in two cells.", "at_300_k_w_per_m_k": 0.818, "its_standard_error_over_the_cells": 0.02, "by_cell_at_300_k_w_per_m_k": {"1": 0.861, "2": 0.85, "3": 0.806, "4": 0.756, "5": 0.808, "6": 0.829}, "thermal_diffusivity_at_300_k_mm2_per_s": 0.329, "by_temperature_w_per_m_k": {"100 K": 0.44, "150 K": 0.589, "200 K": 0.693, "250 K": 0.767, "300 K": 0.818, "400 K": 0.882, "500 K": 0.917, "600 K": 0.938}}, "minimum_thermal_conductivity": {"method": "Cahill and Pohl's formula, for comparison, with the speeds of sound from Voigt's averages of VASP's r²SCAN+rVV10 elastic constants. For those a learned potential proposed how the ions follow a strain.", "known_error": "For about 75 oxides and nitrides, the value at 300 K was a median 1.0 times the measured one, and 0.7 to 1.6 for eight in ten. Such cells' Young's moduli average about a fifth under the measured ones, so the speeds are probably a tenth low.", "longitudinal_and_transverse_speeds_km_per_s": [5.21, 2.7], "at_300_k_w_per_m_k": 0.96, "at_high_temperature_w_per_m_k": 1.1}, "thermodynamics": {"method": "Our harmonic sums over the same r²SCAN+rVV10 modes of our DFT code, at constant volume.", "known_error": "They weren't checked against measurements. They leave out anharmonicity, expansion, the glass transition and the configurational entropy.", "heat_capacity_j_per_g_k": {"100 K": 0.159, "150 K": 0.237, "200 K": 0.298, "250 K": 0.343, "300 K": 0.377, "400 K": 0.419, "500 K": 0.444, "600 K": 0.458}, "vibrational_entropy_at_300_k_j_per_k_and_mole_of_atoms": 20.1, "zero_point_energy_mev_per_atom": 67.3}, "vibrations": {"method": "Our sums over the same harmonic r²SCAN+rVV10 modes and Allen–Feldman diffusivities of our DFT code, with the cells pooled. A participation ratio is 1 where all atoms share a mode's energy equally.", "known_error": "They weren't checked against measurements. In four cells of various glasses, VASP's wavenumbers agreed within about 5 cm⁻¹ (root mean square). So small a cell describes the lowest band poorly, and overstates a localised mode's participation ratio.", "columns": ["per cent of the modes", "their mean diffusivity in mm²/s", "per cent of the conductivity at 300 K", "their mean participation ratio at Γ", "per cent of the infrared intensity at Γ, by the Born charges of every cell"], "by_wavenumber_per_cm": {"0 to 50": [1.5, 0.946, 5.7, 0.13, 0.2], "50 to 100": [7.5, 0.506, 15.0, 0.25, 1.0], "100 to 150": [10.2, 0.444, 17.6, 0.31, 2.0], "150 to 200": [9.7, 0.399, 14.6, 0.37, 4.4], "200 to 250": [9.4, 0.328, 11.2, 0.39, 6.8], "250 to 300": [8.2, 0.253, 7.2, 0.38, 8.6], "300 to 350": [6.3, 0.215, 4.4, 0.33, 8.5], "350 to 400": [5.5, 0.194, 3.3, 0.26, 9.0], "400 to 450": [5.8, 0.233, 3.9, 0.25, 12.1], "450 to 500": [6.4, 0.268, 4.6, 0.28, 11.6], "500 to 550": [6.4, 0.269, 4.1, 0.28, 12.1], "550 to 600": [5.7, 0.253, 3.2, 0.27, 8.5], "600 to 650": [5.6, 0.235, 2.6, 0.23, 6.6], "650 to 700": [5.0, 0.187, 1.7, 0.19, 3.9], "700 to 750": [3.7, 0.117, 0.7, 0.11, 2.5], "750 to 800": [2.4, 0.053, 0.2, 0.06, 1.6], "800 to 850": [0.8, 0.016, 0.0, 0.03, 0.6]}}, "dielectric_response": {"method": "Perturbation theory in r²SCAN+rVV10 by our DFT code, on a shifted 2×2×2 mesh, with the ions' part from the harmonic modes at Γ. One soft mode can dominate that part in a cell, so these are medians over every cell.", "known_error": "These weren't themselves checked against measurements. In 356 oxide cells both constants were a median 2% above those of a method in VASP, whose static constant erred by about 25% against measured oxides. That one was 1.6 to 1.8 times too high for five of nine films with much La or Zr, and only 0.4 to 0.6 of the four highest measured constants, those of Nb₂O₅, SrTa₂O₆, LaLuO₃ and a bismuth borate.", "electronic_dielectric_constant": 4.36, "static_dielectric_constant": 15.5, "mean_born_charges_e": {"Ga": 3.05, "In": 3.39, "O": -2.09, "Sn": 4.09}}, "run_times": ["r²SCAN+rVV10 relaxation, perturbation theory with a field and Allen–Feldman sums in our DFT code, 6 runs (99 to 104 atoms): 633 to 822 s each on 16 vCPUs (AMD EPYC)."]}